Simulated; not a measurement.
{"formula": "CaScPt2", "space_group": "P4/mmm", "property": "phonon-limited electrical resistivity", "method": {"name": "Harmonic phonons and their coupling to the electrons by linear response in PBEsol, with spin–orbit coupling, and then the Boltzmann equation, whose result our own script scales to the converged plasma energy", "program": "dft", "known_error": "In our tests on 16 heavy metals it gave 0.6 to 1.3 times the measured resistivities, and typically 0.85 times."}, "notes": ["The mesh of phonons stands for a supercell 12 Å wide. The electrons' smearing of 0.4 eV, with which the phonons were calculated, can hide a weak charge-density wave. For the sums over the Fermi surface, the phonons and their coupling were interpolated onto a much denser mesh.", "The resistivity that is given without an axis is the inverse of the conductivity's mean over directions, the mean free path is a mean too, and the plasma energy a root mean square.", "In our tests on 19 superconductors, which were without spin–orbit coupling, λ in PBEsol missed the value inferred from experiment by a factor of 1.4 on average.", "It's in PBEsol since we don't run r²SCAN's linear response with spin–orbit coupling."], "caution": "Some of these results are doubtful; see the notes after them.", "values": {"resistivity_300K_microohm_cm": 9.3, "resistivity_by_axis_300K_microohm_cm": {"a": 9.2, "c": 9.3}, "resistivity_rise_300K_percent_per_K": 0.35, "resistivity_77K_microohm_cm": 1.9, "resistivity_of_8nm_wire_along_best_of_three_axes_300K_microohm_cm": 14, "current_weighted_mean_free_path_300K_nm": 12, "drude_lifetime_300K_fs": 15, "electronic_thermal_conductivity_by_wiedemann_franz_300K_W_per_m_K": 79, "plasma_energy_eV": 6.0, "plasma_energy_by_axis_eV": {"a": 6.0, "c": 6.0}, "root_mean_square_fermi_speed_1e6_m_per_s": 0.72, "states_of_both_spins_at_fermi_level_per_eV_per_atom": 0.5, "electron_phonon_coupling_lambda": 0.26, "transport_electron_phonon_coupling": 0.3, "phonon_energy_below_which_half_of_the_transport_coupling_lies_meV": 8.0, "phonon_energy_below_which_half_of_the_resistivity_at_77K_lies_meV": 7.4}, "structure": {"cell": {"a": 3.325, "c": 6.985}, "sites": [["Ca", "1a", 0, 0, 0], ["Sc", "1b", 0, 0, 0.5], ["Pt", "2h", 0.5, 0.5, 0.284]], "relaxed_in": "r²SCAN", "starting_structure": "a calculated one from the Alexandria database"}, "ground_state": {"method": "r²SCAN", "program": "dft", "energy_above_hull_meV_per_atom": 0, "magnetic_order": "none"}, "notes_on_the_results": {"notes": ["The values aren't for the structure given, but for the one to which it relaxes again in PBEsol without spin–orbit coupling, where its volume is 2.5% smaller.", "In μΩ cm, the resistivity is 1207 times the transport coupling, λ_tr, over the square of the plasma energy in eV, times 0.98 for how fully 300 K excites the phonons, and times 0.94 for the rest: the current favours the states that scatter least, and the bands change within kT of the Fermi level. The rise with temperature and the value at 77 K are by Ziman's formula, which at 77 K lay 10 to 80% above the full Boltzmann equation in our tests.", "The wire is a square one along a, the best of three directions at right angles, whose walls scatter every electron diffusely. Wires in other directions may differ: in our two tests on cubic metals, they gave up to 7% more in NiAl, and about twice as much in ReO₃.", "The mean free path isn't scaled to the converged plasma energy, and its convergence with the mesh for the Fermi surface wasn't checked. With an eighth of the points on the mesh for the Fermi surface, the resistivity comes out 2% higher, and changes by up to 2% along single directions, and the wire's differs by 1%. The full mesh's density of states is within 3% of the converged one. The phonons' own mesh wasn't refined. At q = (0, 0, 0.5), q = (0.5, 0, 0.5) and q = (0.5, 0.5, 0.5) in the reciprocal axes of the cell that is given, where a distortion would double the primitive cell, the phonons are merely interpolated, so an instability there could be missed."]}, "run_times": {"this_property": ["PBEsol single point (4 atoms, 128 k-points): 7 s on 4 vCPUs (Intel Xeon).", "PBEsol relaxation, 2 runs (4 atoms): 17 s (486 k-points, 6 steps) and 36 s (2,744 k-points, 5 steps) on 4 vCPUs (Intel Xeon).", "PBEsol+SOC DFPT electron–phonon coupling with its ground state, Boltzmann resistivity and Eliashberg equations (4 atoms, 432 k-points, 16-point q-mesh, 16,000-point fine k- and q-mesh): 33 min on 60 vCPUs (Intel Xeon).", "Together these used 33 vCPU-hours."]}}